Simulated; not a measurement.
{"formula": "MgIr4Zn2Ge", "space_group": "P4/mmm", "property": "Mössbauer parameters", "of": {"nucleus": "193Ir"}, "method": {"name": "r²SCAN", "program": "dft", "known_error": "These runs use's own PAW data, which differ from the ground state's."}, "notes": ["Spin–orbit coupling is left out, which can move the gradients at and beside Ir. In our tests it moved some heavy elements' by next to nothing, and Bi's in Bi₂Se₃ by over half.", "Where the asymmetry is near 1, the signs and Vzz's axis say little."], "values": {"sites": {"Ir": {"isomer_shift_mm_per_s": -1.04, "quadrupole_splitting_mm_per_s": -0.77, "Vzz_1e21_V_per_m2": -4.47, "asymmetry": 0.86, "Vzz_axis": "at right angles to c"}}}, "structure": {"cell": {"a": 4.269, "c": 6.068}, "sites": [["Mg", "1a", 0, 0, 0], ["Ir", "4i", 0, 0.5, 0.26], ["Zn", "1b", 0, 0, 0.5], ["Zn", "1c", 0.5, 0.5, 0], ["Ge", "1d", 0.5, 0.5, 0.5]], "relaxed_in": "r²SCAN", "starting_structure": "a calculated one from the Open Quantum Materials Database"}, "ground_state": {"method": "r²SCAN", "program": "dft", "energy_above_hull_meV_per_atom": 5, "magnetic_order": "none"}, "notes_on_the_results": {"notes": ["The parameters are for atoms at rest. Velocities are for the γ ray of 73 keV. The splitting has the sign of eQVzz, for the ground level's tabulated quadrupole moment Q of +751 mb (Stone, IAEA, INDC(NDS)-0833, 2021).", "At Ir, a coarser mesh of k-points changes the quadrupole splitting by 0.10 mm/s.", "By Löwdin's projections in the DFT code, Ir's d orbitals hold 8.39 electrons, and dxy + dx²−y² − (dxz + dyz)/2 − dz² is −0.10, with z along the axis of Vzz. These counts move charge from anions to cations, so they compare only between sites with like neighbours, and to about 0.03 electron. A positive imbalance makes Vzz more positive, but uneven p orbitals, which aren't counted, often outweigh it.", "The isomer shift is against Ir metal, from the density at the nucleus by a straight line that is fitted to the measured shifts of 7 sites. So few sites make the known error itself unsure, and five of them are complex ions, which we calculated in salts of our own choice."]}, "run_times": {"this_property": ["r²SCAN single point with electric field gradients (8 atoms, 3,528 k-points): 53 s on 4 vCPUs (Intel Xeon).", "r²SCAN single point with electric field gradients on a coarser k-mesh as a check (8 atoms, 1,694 k-points): 60 s on 4 vCPUs (Intel Xeon).", "r²SCAN single point (8 atoms, 768 k-points): 21 s on 4 vCPUs (AMD EPYC).", "Together these used 8.9 vCPU-minutes."]}}